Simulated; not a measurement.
{"formula": "RuAl12", "space_group": "Im-3", "property": "Mössbauer parameters", "of": {"nucleus": "99Ru"}, "method": {"name": "r²SCAN", "program": "dft", "known_error": "In our tests its isomer shifts missed 11 measured ones by 0.06 mm/s on average, of a range of 1.9."}, "notes": ["The parameters are for atoms at rest. Velocities are for the γ ray of 89.4 keV.", "The isomer shift is against Ru metal, from the density at the nucleus by a straight line that is fitted to the measured shifts of 11 sites. Four of those are complex ions, which we calculated in salts of our own choice."], "structure": {"cell": {"a": 7.465}, "sites": [["Ru", "2a", 0, 0, 0], ["Al", "24g", 0, 0.1896, 0.307]], "relaxed_in": "r²SCAN", "starting_structure": "a calculated one from the Alexandria database"}, "values": {"sites": {"Ru": {"isomer_shift_mm_per_s": -0.4, "quadrupole_coupling_mm_per_s": 0}}}, "ground_state": {"method": "r²SCAN", "program": "dft", "energy_above_hull_meV_per_atom": 5, "magnetic_order": "none"}, "notes_on_the_results": {"notes": ["By Löwdin's projections, Ru's d orbitals hold 7.64 electrons. These counts move charge from anions to cations, so they compare only between sites with like neighbours, and to about 0.03 electron."]}, "run_times": {"this_property": ["r²SCAN single point with electric field gradients, 2 runs (13 atoms): 6 s (8×8×8 k-mesh) and 8 s (864 k-points) on 4 vCPUs (AMD EPYC).", "r²SCAN single point (13 atoms, 8×8×8 k-mesh): 9 s on 4 vCPUs (AMD EPYC).", "Together these used 92 vCPU-seconds."]}}